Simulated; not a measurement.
{"formula": "SrZn2", "space_group": "P6/mmm", "property": "electric field gradients and quadrupole couplings", "method": {"name": "r²SCAN", "program": "dft", "known_error": "In our tests on 74 crystals, 83 quadrupole couplings of various elements lay typically 10% from the measured ones, and within 25% four times in five, though small ones can be far off."}, "notes": ["The gradients are for atoms at rest. Vzz is the tensor's principal value of largest size. A coupling is the size of eQVzz/h, for the isotope's tabulated quadrupole moment Q (Stone, IAEA, INDC(NDS)-0833, 2021)."], "caution": "Some of these results are doubtful; see the notes after them.", "values": {"sites": {"Sr": {"Vzz_1e21_V_per_m2": -2.46, "asymmetry": 0.0, "isotope": "87Sr", "quadrupole_coupling_size_MHz": 18.1, "highest_NQR_line_MHz": 3.02}, "Zn": {"Vzz_1e21_V_per_m2": 6.82, "asymmetry": 0.0, "Vzz_axis": "along c", "isotope": "67Zn", "quadrupole_coupling_size_MHz": 20.1, "highest_NQR_line_MHz": 6.04}}}, "structure": {"cell": {"a": 4.506, "c": 4.266}, "sites": [["Sr", "1a", 0, 0, 0], ["Zn", "2d", "1/3", "2/3", 0.5]], "relaxed_in": "r²SCAN", "starting_structure": "a calculated one from the Alexandria database"}, "ground_state": {"method": "r²SCAN", "program": "dft", "energy_above_hull_meV_per_atom": 0, "magnetic_order": "none"}, "notes_on_the_results": {"notes": ["At Sr, a coarser mesh of k-points may change the gradient by up to a quarter, or by 0.04 × 10²¹ V/m² where it is small."]}, "run_times": {"this_property": ["r²SCAN single point with electric field gradients (3 atoms, 16,250 k-points): 9 s on 16 vCPUs (AMD EPYC).", "r²SCAN single point with electric field gradients (3 atoms, 6,156 k-points): 10 s on 4 vCPUs (AMD EPYC).", "Together these used 3.1 vCPU-minutes."]}}